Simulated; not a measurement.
{"formula": "SnO2", "space_group": "P4_2/mnm", "property": "the optical frequencies, with the atoms that move in each", "method": {"name": "lattice dynamics at Γ, starting from the crystal as relaxed in rev-vdW-DF2", "program": "VASP 6.6.1", "run_in": "rev-vdW-DF2", "as_run": ["VASP calculated the vibrations at Γ from displacements in rev-vdW-DF2, for the relaxed crystal."], "in_general": "The harmonic frequencies at the zone centre of the primitive cell are calculated in the ground state's own method and magnetic order, for a metal or an insulator. They leave out the longitudinal shift, anharmonicity and the rest of the zone, so they can't show that a crystal is stable. Against 15 or more crystals' measurements, r²SCAN's and HSE06's highest frequency was typically 2 or 3% off, more if soft. Our DFT code gives the force constants, or VASP the forces on displaced atoms, from which our own scripts take them. The scripts impose the crystal's symmetry and the acoustic sum rule, and find the modes."}, "notes": ["VASP calculated the vibrations at Γ from displacements in rev-vdW-DF2, for the relaxed crystal."], "structure": {"cell": {"a": 4.791, "c": 3.231}, "sites": [["Sn", "2a", 0, 0, 0], ["O", "4f", 0.3063, 0.3063, 0]], "relaxed_in": "rev-vdW-DF2", "starting_structure": "a measured one from the Crystallography Open Database"}, "values": {"lowest_optical_vibration_at_Γ_in_cm⁻¹": 99, "highest_vibration_at_Γ_without_the_longitudinal_shift_in_cm⁻¹": 723}, "notes_on_the_results": {"notes": ["Optical vibrations at Γ in cm⁻¹, each with the element that has the largest share of its kinetic energy: 99 (100% O), 142 (92% Sn), 217 (×2, 80% O), 269 (×2, 93% Sn), 341 (100% O), 439 (79% O), 448 (×2, 100% O), 538 (92% O), 567 (×2, 92% O), 602 (100% O), 723 (100% O). In a polar crystal these are the transverse frequencies.", "Each element's frequency in cm⁻¹, if one of its atoms moved in every primitive cell, all in step, with the other atoms held, as a root mean square over sites and directions: Sn 218 and O 458. That leaves out the forces between an atom and its own copies, the nearest 3.2 Å away, so an atom that moved alone could be far faster. The root mean square of all the frequencies at Γ, with the three acoustic ones as zero, is 394 cm⁻¹."]}, "run_times": {"this_calculation": ["VASP, rev-vdW-DF2 forces in one displaced cell for Γ phonons, 5 runs (6 atoms, 300 k-points): 80 s to 2.4 min each on 16 vCPUs, summing to 8.0 min."]}}